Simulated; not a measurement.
{"formula": "Sc2TiZn6", "space_group": "P6/mmm", "property": "plasma frequency and Fermi velocity", "method": {"name": "r²SCAN", "program": "The DFT code and BoltzTraP2 26.3.1", "known_error": "In our tests on 28 metals, its plasma frequencies missed the measured ones by 13% in the median and were mostly too high, most of all in the magnets Fe and FeSn, at 1.7 and 2.6 times the measured."}, "notes": ["BoltzTraP2 interpolated the bands from 320 irreducible k-points. The sums over the Fermi surface are at 300 K, without spin–orbit coupling. The plasma frequency is Drude's, unscreened. All electrons are taken to have one mean free path λ, which isn't calculated. Correlations that make electrons heavier are left out.", "These are the figures of the magnetic order that is given, and can change much with that order.", "The remaining notes are on the crystal's structure and ground state.", "r²SCAN can give a metal moments that are too large, or that the real one lacks, and can choose the wrong order."], "values": {"plasma_frequency_eV": 4.5, "rms_fermi_velocity_1e5_m_per_s": 4.83, "resistivity_times_mean_free_path_1e-16_ohm_m2": 12.7, "lowest_plasma_frequency_eV": 3.66, "highest_plasma_frequency_eV": 5.82, "resistivity_times_mean_free_path_along_best_axis_1e-16_ohm_m2": 7.91, "resistivity_times_mean_free_path_along_worst_axis_1e-16_ohm_m2": 18.1, "spin_polarisation_of_current_percent": -24}, "structure": {"cell": {"a": 7.432, "c": 3.072}, "sites": [["Sc", "2c", "1/3", "2/3", 0], ["Ti", "1a", 0, 0, 0], ["Zn", "6k", 0.3297, 0, 0.5]], "relaxed_in": "r²SCAN", "starting_structure": "a calculated one from the Alexandria database"}, "ground_state": {"method": "r²SCAN", "program": "dft", "energy_above_hull_meV_per_atom": 30, "magnetic_order": "ferromagnetic"}, "notes_on_the_results": {"notes": ["The plasma frequency is 3.66 eV in the ab plane and 5.82 along c, with a root mean square of 4.50.", "The resistivity times λ is 18.1 × 10⁻¹⁶ Ω m² in the ab plane and 7.91 along c, with a harmonic mean of 12.7.", "The mean plasma frequency is 2.77 eV for the majority spin and 3.55 eV for the minority spin, which add in squares. In these sums the two spins have 0.31 and 0.24 states per eV and atom, with root-mean-square velocities of 3.96 and 5.77 × 10⁵ m/s. With one relaxation time, the current's spin polarisation is 24%, in favour of the minority spin."]}, "run_times": {"this_property": ["r²SCAN single point with band energies, 5 runs (9 atoms, 768 k-points, spin-polarised): from 18 s (bands at 64 k-points) to 28 s (bands at 320 k-points) on 16 vCPUs (AMD EPYC), summing to 1.9 min.", "BoltzTraP2, band interpolation and Boltzmann transport, 3 runs (9 atoms, 15 bands): from 9 s (64 irreducible k-points) to 17 s (132 irreducible k-points) on 4 vCPUs (Intel Xeon), summing to 41 s.", "Together these used 33 vCPU-minutes."]}}